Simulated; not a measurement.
{"formula": "Li2Rh3B2", "space_group": "Pbam", "property": "Seebeck coefficient against doping and temperature", "of": {"carriers": "electrons"}, "method": {"name": "Boltzmann equation at a constant relaxation time, on HSE06's bands with spin–orbit coupling, as our own script fitted them to its levels and r²SCAN's", "program": "The DFT code and BoltzTraP2 26.3.1", "known_error": "In our tests on five undoped semimetals at 300 K, it had the wrong sign in two, and missed the measured coefficients by 8 to 79 μV/K, while it gave another, Fe₂VAl, a false gap of about 1 eV. In later tests with the DFT code on ScAs and WSi₂, whose bands overlap by over 1 eV, it had the right signs, and missed their small coefficients by up to 7 μV/K. Our only test on a doped crystal whose bands overlap by over 0.1 eV in r²SCAN was Cu₃SbSe₄, which is really a semiconductor, and there it missed measured coefficients by up to 370 μV/K."}, "notes": ["Each mass is that of one parabolic band with as many electrons and the same conductivity or Seebeck coefficient. Those are of the electrons alone, and count the undoped crystal's own among them.", "The values without an axis are for grains of all orientations side by side.", "While one sign of carrier conducts, the coefficient depends on how the relaxation time changes with energy, and not on its length. The second set of values has scattering in proportion to the density of states, which in doped crystals missed measurements by more, nearly always falling short, and sometimes had the wrong sign. Among undoped semimetals it had the measured sign in CoSi, NbP, NbAs, TaAs and ScAs, but on r²SCAN's bands not in Fe₂VAl.", "Doping only moves the Fermi level in the static crystal's bands, which is crude at 10²¹ per cm³. Phonon drag and polarons are left out, and whether the crystal can be so doped or so heated isn't calculated."], "caution": "Some of these results are doubtful; see the notes after them.", "structure": {"cell": {"a": 5.753, "b": 9.461, "c": 2.828}, "sites": [["Li", "4g", 0.161, 0.4256, 0], ["Rh", "2b", 0, 0, 0.5], ["Rh", "4h", 0.1664, 0.7216, 0.5], ["B", "4g", 0.0631, 0.1688, 0]], "relaxed_in": "r²SCAN", "starting_structure": "a calculated one from the Materials Project"}, "values": {"seebeck_coefficient_microvolt_per_K": null}, "ground_state": {"method": "r²SCAN", "program": "dft", "energy_above_hull_meV_per_atom": 0, "magnetic_order": "none"}, "notes_on_the_results": {"notes": ["The fit to HSE06's levels misses by more than our check allows. The interpolation misses further points by about 14 meV and puts a band edge 41 meV beyond every calculated level, which is more than our check allows. So the figures are only a guide, and aren't counted as this crystal's values.", "The bands are r²SCAN's, corrected by a fit to HSE06's own levels at 66 k-points. Near the edges the fit misses a point that is left out of it by about 35 meV, on average.", "The bands have an overlap of 2.94 eV, against an overlap of 2.13 eV in r²SCAN with spin–orbit coupling. A narrow gap or an overlap can change much with the method, and these results with it. HSE06 was made self-consistent on a thin k-mesh, which can widen a narrow gap by about 0.05 eV.", "Within 0.3 eV of their bottom, the conduction bands have minima at a point near k = (0.5, 0, 0.05) (2 valleys), at a point near k = (0.19, 0.5, 0.01) (2 valleys, 0.06 eV higher) and at a point near k = (0.39, 0.5, 0.06) (4 valleys, 0.07 eV higher). Here k is in the reciprocal axes of the conventional cell. Valleys with a barrier of under 15 meV between them count as one.", "BoltzTraP2 interpolated the bands from 817 k-points that symmetry leaves distinct, and misses further points in and around the overlap by about 14 meV.", "If the real crystal has a gap, even HSE06 may leave it too narrow or closed, since the structure was relaxed without one, which can move the bonds that set it.", "The undoped crystal's own electrons and holes change the coefficient by 10 μV/K or more up to 10²¹ per cm³ at 300 K, up to 10²¹ at 600 K and up to 10²¹ at 900 K, and the second set's often at heavier doping and lower temperature too. Those values hang on the overlap, and on giving electrons and holes the same relaxation time.", "The undoped values hang on the overlap, and the coefficient above all on the assumption that electrons and holes have the same relaxation time.", "The highest power factor is sought among the dopings of 10¹⁷ to 10²¹ per cm³ that give the coefficient the carriers' own sign, and leave the Fermi level within 0.5 eV of the overlap. At 600 and 900 K it is still rising at one of those limits. At 300, 600 and 900 K its coefficient is under 100 μV/K in size, so the carriers' own conduction of heat would leave a poor thermoelectric."]}, "run_times": {"this_property": ["r²SCAN+SOC single point with band energies, 15 runs (14 atoms, 300 k-points): from 15 s (bands at 12 k-points) to 44 s (bands at 86 k-points) on 16 vCPUs, summing to 6.8 min.", "Gaussian-process model of a hybrid's correction to the bands, 5 runs: 1 s each on 4 vCPUs (Intel Xeon), summing to 5 s.", "HSE06+SOC single point with band energies, 4 runs (14 atoms, 30 k-points, light settings): from 59 s to 69 s (both of those: bands at 12 k-points) on 16 vCPUs (Intel Xeon), summing to 4.4 min.", "BoltzTraP2, band interpolation and Boltzmann transport (14 atoms, 24 bands, 817 irreducible k-points): 31 s on 4 vCPUs (Intel Xeon).", "BoltzTraP2, band interpolation and search for valleys (14 atoms, 24 bands, 817 irreducible k-points): 17 s on 4 vCPUs (Intel Xeon).", "Together these used 3.0 vCPU-hours."]}}